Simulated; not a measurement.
{"material": "HfSn on Si(110)", "family": "metallic compounds on silicon and germanium", "design": {"semiconductor": "Si", "face": "(110)", "contact": "HfSn"}, "name": "HfSn on Si(110)", "semiconductor": "Si", "semiconductor_face": "(110)", "contact": "HfSn", "contact_structure": "relaxed from COD 2310242", "contact_space_group": "P2_13", "spin": "none, so any magnetic order is left out", "terminating_element": null, "segregated_element": null, "method": "Periodic cells of alternating semiconductor and contact, each with two interfaces and its own orientation of the contact, which takes the strain. The learned potential PET-MAD chose each cell's endings and arrangement. Our DFT code then relaxed all but the semiconductor's middle in r²SCAN (PAW, 480 eV). A barrier joins r²SCAN's Fermi level to the bulk's HSE06 band edges through the electrostatic potential in that middle, with spin–orbit coupling in the valence edge. It and the interface energy are means of the cell's two interfaces. The interface energy is against the bulk semiconductor and the strained contact, whose strain energy is the learned potential's, at the chemical potentials given, which are in the middle of any range that is left free, and against the pure element for any added atoms. That with no reservoir has each cell at the potentials that favour it least, of those that the two crystals allow. A relaxation has settled once its forces are under 0.12 eV/Å and the next step promises under 0.03 eV, or once they are under 0.35 eV/Å and two steps have gained under 0.03 eV.", "check_against_measurements": {"summary": "This method failed its comparison with measurements on such contacts. Against published barriers of 12 compound contacts on Si and Ge, half of them sputtered nitrides and most with one reading, it was 0.30 eV off (root mean square). The difference between two contacts was 0.36 eV off, which is worse than the 0.26 eV of predicting none, and had the right sign in only 7 of 18 pairs that differ by 0.2 eV or more. Three of the nitrides, including the worst miss, had an amorphous layer at the interface, which the calculation lacks, but it fails without them too. SiGe and interface energies are unchecked. So these values are this method's, and aren't known to be a real contact's.", "properties": {}}, "notes": ["every interface is clean and at 0 K; the search lets the outer 3 to 4 Å of each crystal mix, which for a reactive metal can take up most or all of the contact, as that may be only 11 Å thick", "the search is short and can miss the lowest arrangement, and the barriers have no image lowering or band bending", "the k-mesh is shifted to leave out the zone's centre, so states at a band's very edge aren't sampled; a negative barrier means that the Fermi level lies in the band, and its size is rough", "VASP supplied the band edges' small steps from the k-mesh to the true extrema, and the spin–orbit shift"], "caution": "Some of these results are doubtful; see the notes after them.", "electron_barrier_eV": 0.16, "hole_barrier_eV": 0.95, "hse06_band_gap_eV": 1.12, "interface_energy_J_per_m2": -0.13, "interface_energy_with_no_reservoir_J_per_m2": 0.35, "values_are": "means over the cells", "cells_without_a_result": 0, "barrier_standard_error_eV": 0.21, "barrier_standard_error_is": "from the difference between a cell's two interfaces", "chemical_potentials_against_the_elements_eV": {"Si": 0.0, "Hf": -0.36, "Sn": -0.36}, "cells": [{"contact_face": "(110)", "contact_strains_percent": [-3.6, -3.6], "area_angstrom2": 41.8, "formula": "Hf19Si53Sn12", "electron_barrier_eV": 0.16, "hole_barrier_eV": 0.95, "interface_energy_J_per_m2": -0.13, "rough_electron_barriers_at_the_semiconductors_upper_and_lower_faces_from_the_field_in_its_middle_eV": [-0.04, 0.37], "k_mesh": [6, 4, 1], "largest_force_eV_per_angstrom": 0.115, "relaxation_settled": true, "thickest_mixed_layer_angstrom": 3.0, "contact_atoms": 31, "contact_atoms_over_3.6_angstrom_from_the_semiconductors": 14, "structure_from_the_learned_potential": {"lattice_angstrom": [[0.0, 5.44, 0.0], [-7.693, 0.0, 0.0], [-2.898, 2.303, 39.749]], "species": ["Sn", "Sn", "Hf", "Hf", "Hf", "Si", "Hf", "Si", "Si", "Si", "Hf", "Hf", "Si", "Si", "Si", "Si", "Si", "Si", "Si", "Si", "Si", "Si", "Si", "Si", "Si", "Si", "Si", "Si", "Si", "Si", "Si", "Si", "Si", "Si", "Si", "Si", "Si", "Si", "Si", "Si", "Si", "Si", "Si", "Si", "Si", "Si", "Si", "Si", "Si", "Si", "Si", "Si", "Si", "Si", "Si", "Si", "Hf", "Si", "Si", "Si", "Si", "Hf", "Si", "Hf", "Hf", "Hf", "Sn", "Sn", "Sn", "Sn", "Hf", "Hf", "Hf", "Hf", "Sn", "Sn", "Sn", "Sn", "Hf", "Hf", "Hf", "Hf", "Sn", "Sn"], "cartesian_positions_angstrom": [[-1.204, 2.457, -15.561], [-4.227, 3.467, -14.933], [-1.933, 5.111, -14.559], [-4.908, 0.824, -13.946], [-6.916, 3.594, -13.671], [-7.503, 0.925, -13.122], [-2.232, 2.204, -12.644], [-3.423, 4.741, -12.242], [-1.009, 4.577, -11.905], [-4.914, 2.62, -11.881], [-5.882, 5.194, -11.299], [-7.508, 2.455, -10.704], [-2.057, 1.443, -9.748], [-3.721, 5.318, -9.67], [-0.223, 5.29, -9.653], [-5.185, 1.715, -9.646], [-1.961, 2.679, -7.707], [-0.061, 4.059, -7.672], [-3.816, 4.113, -7.655], [-5.754, 2.791, -7.663], [-5.768, 1.358, -5.784], [-1.916, 1.358, -5.766], [-3.834, 0.023, -5.749], [-0.002, 0.004, -5.765], [-3.846, 4.08, -3.846], [0.0, 4.08, -3.846], [-1.923, 2.72, -3.846], [-5.77, 2.72, -3.846], [-1.923, 1.36, -1.923], [-5.77, 1.36, -1.923], [0.0, 0.0, -1.923], [-3.846, 0.0, -1.923], [0.0, 4.08, 0.0], [-3.846, 4.08, 0.0], [-5.77, 2.72, 0.0], [-1.923, 2.72, 0.0], [-5.77, 1.36, 1.923], [-1.923, 1.36, 1.923], [-3.846, 0.0, 1.923], [0.0, 0.0, 1.923], [-3.846, 4.08, 3.846], [0.0, 4.08, 3.846], [-1.923, 2.72, 3.846], [-5.77, 2.72, 3.846], [-1.932, 1.374, 5.787], [-5.766, 1.336, 5.745], [-0.018, 0.008, 5.775], [-3.833, 0.006, 5.761], [-5.803, 2.743, 7.614], [-0.014, 4.073, 7.677], [-3.851, 4.068, 7.677], [-1.9, 2.694, 7.75], [-5.843, 1.35, 9.473], [-3.835, 0.055, 9.574], [-7.627, 5.305, 9.653], [-1.756, 1.269, 9.678], [-3.718, 2.848, 10.235], [-5.029, 4.667, 11.589], [-6.082, 2.306, 11.693], [-2.212, 4.339, 11.794], [-7.498, 4.42, 11.866], [-1.108, 1.867, 12.382], [-3.367, 0.494, 13.266], [-3.981, 3.095, 13.438], [-6.0, 0.42, 13.666], [-1.189, 4.686, 14.324], [-6.621, 3.061, 14.735], [-1.981, 2.057, 15.373], [-3.984, 4.759, 15.847], [-7.151, 0.331, 16.526], [-4.781, 1.992, 16.764], [-0.149, 3.131, 17.569], [-2.066, 0.406, 17.821], [-5.129, 4.72, 18.6], [-2.781, 3.044, 18.837], [-5.885, 2.053, 19.526], [-0.181, 4.794, 19.998], [-3.296, 0.333, 20.673], [-0.95, 2.02, 20.926], [-4.009, 3.134, 21.712], [-5.916, 0.406, 21.969], [-1.294, 4.758, 22.764], [-6.613, 3.049, 22.993], [-2.082, 2.102, 23.691]]}, "structure_relaxed_in_r2scan": {"lattice_angstrom": [[0.0, 5.44, 0.0], [-7.693, 0.0, 0.0], [-2.827, 2.311, 39.841]], "species": ["Sn", "Sn", "Hf", "Hf", "Hf", "Si", "Hf", "Si", "Si", "Si", "Hf", "Hf", "Si", "Si", "Si", "Si", "Si", "Si", "Si", "Si", "Si", "Si", "Si", "Si", "Si", "Si", "Si", "Si", "Si", "Si", "Si", "Si", "Si", "Si", "Si", "Si", "Si", "Si", "Si", "Si", "Si", "Si", "Si", "Si", "Si", "Si", "Si", "Si", "Si", "Si", "Si", "Si", "Si", "Si", "Si", "Si", "Hf", "Si", "Si", "Si", "Si", "Hf", "Si", "Hf", "Hf", "Hf", "Sn", "Sn", "Sn", "Sn", "Hf", "Hf", "Hf", "Hf", "Sn", "Sn", "Sn", "Sn", "Hf", "Hf", "Hf", "Hf", "Sn", "Sn"], "cartesian_positions_angstrom": [[-1.243, 2.422, -15.601], [-4.272, 3.433, -14.974], [-1.967, 5.094, -14.598], [-4.947, 0.783, -13.933], [-6.933, 3.561, -13.702], [-7.525, 0.86, -13.141], [-2.206, 2.207, -12.689], [-3.385, 4.726, -12.283], [-0.995, 4.574, -11.923], [-4.869, 2.628, -11.909], [-5.858, 5.124, -11.318], [-7.484, 2.407, -10.782], [-2.015, 1.416, -9.75], [-3.719, 5.361, -9.65], [-0.178, 5.268, -9.676], [-5.182, 1.755, -9.661], [-1.951, 2.684, -7.723], [-0.058, 4.077, -7.672], [-3.822, 4.12, -7.654], [-5.764, 2.794, -7.66], [-5.767, 1.362, -5.781], [-1.919, 1.368, -5.771], [-3.832, 0.024, -5.744], [-0.004, 0.01, -5.759], [-3.846, 4.08, -3.846], [0.0, 4.08, -3.846], [-1.923, 2.72, -3.846], [-5.77, 2.72, -3.846], [-1.923, 1.36, -1.923], [-5.77, 1.36, -1.923], [0.0, 0.0, -1.923], [-3.846, 0.0, -1.923], [0.0, 4.08, 0.0], [-3.846, 4.08, 0.0], [-5.77, 2.72, 0.0], [-1.923, 2.72, 0.0], [-5.77, 1.36, 1.923], [-1.923, 1.36, 1.923], [-3.846, 0.0, 1.923], [0.0, 0.0, 1.923], [-3.846, 4.08, 3.846], [0.0, 4.08, 3.846], [-1.923, 2.72, 3.846], [-5.77, 2.72, 3.846], [-1.922, 1.378, 5.786], [-5.755, 1.352, 5.756], [-0.002, 0.012, 5.773], [-3.829, 0.012, 5.749], [-5.768, 2.746, 7.646], [0.005, 4.071, 7.674], [-3.828, 4.104, 7.667], [-1.89, 2.702, 7.733], [-5.841, 1.329, 9.504], [-3.805, 0.071, 9.583], [-7.634, 5.289, 9.665], [-1.751, 1.284, 9.66], [-3.734, 2.872, 10.213], [-5.086, 4.668, 11.574], [-6.121, 2.309, 11.712], [-2.234, 4.366, 11.755], [-7.539, 4.414, 11.907], [-1.177, 1.893, 12.399], [-3.388, 0.499, 13.244], [-3.986, 3.105, 13.388], [-6.017, 0.432, 13.654], [-1.23, 4.667, 14.329], [-6.643, 3.056, 14.734], [-2.022, 2.033, 15.391], [-4.044, 4.763, 15.823], [-7.166, 0.272, 16.518], [-4.823, 2.0, 16.771], [-0.129, 3.059, 17.616], [-2.119, 0.354, 17.804], [-5.133, 4.726, 18.607], [-2.786, 3.017, 18.865], [-5.861, 2.057, 19.59], [-0.191, 4.832, 19.974], [-3.291, 0.308, 20.684], [-0.94, 2.052, 20.962], [-3.982, 3.101, 21.768], [-5.918, 0.345, 21.988], [-1.282, 4.781, 22.78], [-6.617, 3.0, 23.067], [-2.056, 2.108, 23.749]]}}], "notes_on_the_results": {"notes": ["at electron barriers under 0.11 eV the Fermi level is inside r²SCAN's own conduction band, whose electrons may hold the barrier up", "in its cell the two crystals have mixed, so the interface isn't abrupt: the barrier there is that of the mixed layer found, and not of the contact's own crystal and face, and the interface energy includes the heat of that reaction, as far as this thin cell and short search let it go", "the search could add or remove atoms at the chemical potentials given, as if from a reservoir, and the interface energy includes what that gained; had the two crystals been their only source, with pure elements left over, the same cells would give 0.35 J/m², or less if those elements reacted in turn"]}, "run_times": ["structure search with the learned potential PET-MAD, 3 runs (84 to 127 atoms): 560 to 978 s each on 16 vCPUs (AMD EPYC).", "r²SCAN relaxation in our DFT code (84 atoms): 75 s on 16 vCPUs (AMD EPYC).", "r²SCAN single point in our DFT code (84 atoms): 305 s on 16 vCPUs (AMD EPYC)."]}